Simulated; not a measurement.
{"formula": "Cs4AgBi", "space_group": "C2/c", "property": "electric field gradients and quadrupole couplings", "method": {"name": "r²SCAN", "program": "dft", "known_error": "In our tests on 74 crystals, 83 quadrupole couplings of various elements lay typically 10% from the measured ones, and within 25% four times in five, though small ones can be far off."}, "notes": ["The gradients are for atoms at rest. Vzz is the tensor's principal value of largest size. A coupling is the size of eQVzz/h, for the isotope's tabulated quadrupole moment Q (Stone, IAEA, INDC(NDS)-0833, 2021, and for Bi arXiv:2503.19488). A site's number counts its element's sites in the structure's order. The gradients are calculated with harder PAW data than usual, which can change the gradients at elements other than Bi by about a tenth.", "Spin–orbit coupling is left out, which can move the gradients at and beside Bi. In our tests it moved some heavy elements' by next to nothing, and Bi's in Bi₂Se₃ by over half.", "The remaining notes are on the crystal's structure and ground state.", "The ground state's two gaps alone don't show whether spin–orbit coupling has inverted the bands.", "In an intermetallic compound, boride, carbide or silicide of a transition metal, the gap in r²SCAN can be too wide as well as too narrow."], "caution": "Some of these results are doubtful; see the notes after them.", "values": {"sites": {"Cs1": {"Vzz_1e21_V_per_m2": 9.67, "asymmetry": 0.81, "isotope": "133Cs", "quadrupole_coupling_size_MHz": 0.802, "highest_NQR_line_MHz": 0.16}, "Cs2": {"Vzz_1e21_V_per_m2": 2.83, "asymmetry": 0.3, "isotope": "133Cs", "quadrupole_coupling_size_MHz": 0.235, "highest_NQR_line_MHz": 0.05}, "Ag": {"Vzz_1e21_V_per_m2": -8.35, "asymmetry": 0.04}, "Bi": {"Vzz_1e21_V_per_m2": 11.7, "asymmetry": 0.82, "Vzz_axis": "at 72° to its shortest bond (to Cs)", "isotope": "209Bi", "quadrupole_coupling_size_MHz": 119, "highest_NQR_line_MHz": 18.8}}}, "structure": {"cell": {"a": 11.148, "b": 17.328, "c": 6.999, "beta": 109.36}, "sites": [["Cs", "8f", 0.1282, 0.1764, 0.0851], ["Cs", "8f", 0.1856, 0.4346, 0.3392], ["Ag", "4e", 0, -0.0047, 0.25], ["Bi", "4e", 0, 0.6399, 0.25]], "relaxed_in": "r²SCAN", "starting_structure": "a calculated one from the Alexandria database"}, "ground_state": {"method": "r²SCAN", "program": "dft", "energy_above_hull_meV_per_atom": 51, "magnetic_order": "none"}, "notes_on_the_results": {"notes": ["By Löwdin's projections, Bi's p orbital along the axis of Vzz holds 1.30 electrons, and the two across it 1.29 each on average. These counts move charge from anions to cations, so they compare only between sites with like neighbours, and to about 0.03 electron. In our tests an imbalance of under 0.2 electron followed the gradient poorly.", "Where the asymmetry is near 1, Vzz's sign and axis say little.", "The remaining notes are on the crystal's structure and ground state.", "The crystal's relaxation moved far from the starting structure."]}, "run_times": {"this_property": ["r²SCAN single point with electric field gradients (12 atoms, 72 k-points, 800 eV cutoff): 40 s on 16 vCPUs (Intel Xeon).", "r²SCAN single point (12 atoms, 72 k-points): 20 s on 16 vCPUs (Intel Xeon).", "Together these used 16 vCPU-minutes."]}}